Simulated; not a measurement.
{"formula": "LaY3Mo4O14", "space_group": "P-1", "property": "magnetic ordering temperature, exchange couplings and magnons", "method": {"name": "r²SCAN+U (U = 2.7 eV on Mo) fit to collinear orders' energies, with a classical Monte Carlo", "program": "The DFT code and UppASD 6.0.2", "known_error": "On oxides and fluorides with a U it was mostly too low, and came within a quarter of the measured ordering temperature for 7 of 9 in our first test but only 1 of 11 in a second, where it gave 0.1 to 2 times the measured one, and it was far too high for a ferromagnetic iodide."}, "notes": ["The couplings are from the energies of collinear orders, with the relaxed crystal held. 12 runs were made, in cells of up to 44 atoms. The k-meshes have 32 to 64 points.", "The Curie–Weiss temperature is much rougher than an ordering temperature, and can have the wrong sign where couplings compete.", "A coupling's neighbours are the number of such pairs that an atom of its first site has, on average.", "With the same couplings, quantum spins S would have mean-field and Curie–Weiss temperatures (S + 1)/S times as large as these classical ones.", "With a U the couplings and magnons may still be too strong. Classical spins order too low, which can hide that in the temperature.", "An element's sites are numbered as they come in the structure.", "The remaining notes are on the crystal's structure and ground state.", "The gap in r²SCAN+U may be too narrow, but a U on Mo or W can also open a gap in a crystal that is really a metal.", "r²SCAN+U can choose the wrong magnetic order, or give one to a crystal that really has none.", "With a U, an order of the d orbitals can distort a crystal far more than it really does."], "structure": {"cell": {"a": 7.306, "b": 7.318, "c": 7.346, "alpha": 60.28, "beta": 60.43, "gamma": 60.16}, "sites": [["La", "1a", 0, 0, 0], ["Y", "1b", 0, 0, 0.5], ["Y", "1f", 0.5, 0, 0.5], ["Y", "1g", 0, 0.5, 0.5], ["Mo", "1c", 0, 0.5, 0], ["Mo", "1d", 0.5, 0, 0], ["Mo", "1e", 0.5, 0.5, 0], ["Mo", "1h", 0.5, 0.5, 0.5], ["O", "2i", 0.1306, 0.1297, 0.611], ["O", "2i", 0.1591, 0.1706, 0.0891], ["O", "2i", 0.1662, 0.5694, 0.1029], ["O", "2i", 0.1668, 0.5897, 0.6592], ["O", "2i", 0.4082, 0.8414, 0.3282], ["O", "2i", 0.4191, 0.8317, 0.9139], ["O", "2i", 0.4253, 0.3999, 0.3411]], "relaxed_in": "r²SCAN+U (U = 2.7 eV on Mo)", "starting_structure": "a guess, made by putting other elements into another crystal's structure, and relaxing or resizing it with learned potentials"}, "values": {"curie_temperature_K": 128, "mean_field_temperature_K": 199, "curie_weiss_temperature_K": 196, "model_keeps_the_order": true, "magnon_bandwidth_meV": 85, "spin_wave_stiffness_meV_Å2": 112, "exchange_stiffness_pJ_per_m": 1.3, "mean_spins_with_what_they_induce_μB": {"Mo4": 2.0, "Mo2": 2.0, "Mo1": 2.0, "Mo3": 2.0}, "chief_couplings": [{"pair": "Mo1–Mo3", "distance_Å": 3.65, "neighbours": 2, "J_meV": 5.5}, {"pair": "Mo2–Mo3", "distance_Å": 3.66, "neighbours": 2, "J_meV": 9.4}, {"pair": "Mo2–Mo1", "distance_Å": 3.67, "neighbours": 2, "J_meV": 11.3}, {"pair": "Mo4–Mo3", "distance_Å": 3.67, "neighbours": 2, "J_meV": 6.9}, {"pair": "Mo4–Mo2", "distance_Å": 3.68, "neighbours": 2, "J_meV": 11.1}, {"pair": "Mo4–Mo1", "distance_Å": 3.69, "neighbours": 2, "J_meV": 6.4}]}, "ground_state": {"method": "r²SCAN+U", "program": "dft", "energy_above_hull_meV_per_atom": 2, "magnetic_order": "ferromagnetic"}, "notes_on_the_results": {"notes": ["They are fitted to E = −Σ J e·e over pairs of unit vectors, so a positive J favours parallel spins. There are 7 couplings, out to 6.3 Å, which take in those of longer bonds. Of the couplings, 1 is too small to tell from none, and taken as none. The fit has no separate term for 3 bonds within that reach, the shortest at 6.33 Å, so their couplings are either missing or taken in by others. The fit misses the energies by 0.09 meV per spin, where those energies span 35 meV per spin.", "All of one atom's couplings add up to: Mo4 +48.8, Mo2 +63.7, Mo1 +46.5, Mo3 +43.8 meV.", "In the model this order is stable against every small turn, so no spiral, canting or other order lies lower.", "The magnons are from linear spin-wave theory without anisotropy. Their stiffness is the geometric mean of three principal values that run from 93 to 140 meV Å².", "The remaining notes are on the crystal's structure and ground state.", "The crystal's relaxation began in space group R-3m with 22 atoms in the primitive cell, and didn't keep that symmetry.", "The gap depends on the magnetic order: on the k-points of the final runs in r²SCAN+U, an order with opposed spins at +9.6 meV per Mo has a gap about 0.4 eV wider than the given order's."]}, "run_times": {"this_property": ["r²SCAN+U single point, 12 runs (spin-polarised): from 12 s (22 atoms, 4×4×4 k-mesh) to 59 s (44 atoms, 32 k-points) on 16 vCPUs (AMD EPYC), summing to 6.0 min.", "UppASD, classical Heisenberg Monte Carlo temperature scan with the model's ground state and spin waves (4 spins and 12 couplings per cell, supercells of some thousands of spins): 14 s on 16 vCPUs (Intel Xeon).", "Together these used 99 vCPU-minutes."]}}